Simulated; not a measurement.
{"material": "amorphous SiO₂/largely crystalline HfO₂ with an oxide layer of 50% Ge and 50% Ho", "family": "dipole layers between amorphous silica and largely crystalline hafnia", "design": {"dopant": "Ho", "codopant": "Ge", "share": 50}, "added_cations_1e14_per_cm2": {"Ge": 3.63, "Ho": 3.63}, "method": "Learned potentials made this structure. NEP89 quenched the two films, and PET-MAD relaxed them, and then, with every mass set to 25 u, melted the middle of the stack at 5000 K, held it at 3200 K for 4.5 ps, cooled it to 1400 K in 9 ps and then to 100 K, and relaxed it. r²SCAN in our DFT code at 500 eV (PAW, Γ point, dipole correction) then relaxed it for up to 12 steps, towards 0.12 eV/Å. Atoms tagged 0 stayed where the potentials put them, and those tagged 2 moved as one body. The undoped stacks' and crystalline oxides' values were calculated beforehand in our DFT code, with the same PAW files. A threshold shift is the vacuum step of a blank, which is the same stack with a layer of HfO₂, less this stack's. The learned potential is poor for open 4f shells, so it melted Y in place of Ho, and only the DFT relaxation tells the two apart. There Ho is trivalent, with its 4f electrons held in the core, so their levels are left out of the gap.", "check_against_measurements": "This method missed its check: for six elements, differences between mean shifts were 0.32 V off, where 0.25 was allowed and predicting no change gives 0.44. That supports a large change's direction, and not its size. The other quantities are unchecked. No measured shift was compared for Ge. No measured shift was compared for Ho.", "limits": "There is no silicon channel, gate metal or fixed charge, and the layer was put at the interface by hand. The potentials have no explicit long-range electrostatics. PET-MAD's energies favour large dipoles more than r²SCAN's do, so it probably exaggerates differences between layers. The slab's free faces can set its gap. The melt's height is fixed by an assumed volume for each oxide, which the added thickness mostly repeats.", "note": "This is one small glass. Its step scatters from glass to glass by 0.6 to 1.2 V, depending on the layer, so only the mean of many is a prediction. A state's shares are as our DFT code divides it among the atoms, and another division would give other shares.", "caution": "Some of these results are doubtful; see the notes after them.", "zero_of_the_shifts": "The blank only adds HfO₂ to HfO₂, which should shift nothing, yet its vacuum step lies 0.26 ± 0.05 V from that of the stack with no layer, for an unknown cause. So the zero of these shifts is unsure by about that much, and those from the blank were mostly more negative than the measured ones. This layer's mean shift is negative from the blank and positive from the stack with no layer, so the calculation doesn't show which way it moves a threshold.", "threshold_shift_of_all_cells_V": {"mean": -0.225, "standard_error": 0.069, "cells": 126, "mean_from_the_stack_with_no_layer": 0.033}, "r2SCAN": {"vacuum_step_hafnia_less_silica_eV": -1.599, "slab_gap_eV": 4.524, "highest_filled_state_shares": {"O": 0.95, "Si": 0.0, "Hf": 0.04, "Ho": 0.0, "Ge": 0.0}, "lowest_empty_state_shares": {"O": 0.47, "Si": 0.01, "Hf": 0.46, "Ho": 0.02, "Ge": 0.04}, "threshold_shift_V": 0.454, "largest_force_left_eV_per_angstrom": 0.041, "dopants": {"Ge": {"effective_coordination_number": 3.91, "oxygen_bond_angstrom": 1.745, "share_of_its_oxygens_on_Si": 0.38, "share_of_its_oxygens_on_Hf": 0.15}, "Ho": {"effective_coordination_number": 5.18, "oxygen_bond_angstrom": 2.238, "share_of_its_oxygens_on_Si": 0.5, "share_of_its_oxygens_on_Hf": 0.33}}, "Si_O_Si_bridges": 40, "oxygens_on_one_Si": 16, "O_O_bonds": 0}, "structure_from_the_learned_potentials": {"cell_angstrom": [10.5, 10.5, 29.0], "elements": "O O O O O O O O O Si O O Si Si O Si Si Si O O O O O O O Si O O O O O Si O O O O O O O O O O Si Si Si O Si O O O Si O O O Si Si O O Si Si Si O Si O Si Si O O Si O Si Si O Hf O O Hf Hf Hf O O Hf Hf O O O O Hf O O O O Hf Hf Hf Hf Hf O O O O Hf Hf O O O Hf O Hf O O O Hf Hf O O Hf O O Hf O Hf O O O Hf Hf O O O O O O Hf O O O O O O O O O O O O O O Ho O O Ho O O Ge O Ho Ge Ge O Ho O O O Ge O", "tags": "0110111011010100010100100010011100100001110011011111110100010000010011112111221212211112112211111122211222221222112122222212122111112212221211111111111111111111111111", "positions_angstrom": [[2.528, 2.356, 7.74], [5.635, 6.713, 13.217], [9.311, 0.667, 10.153], [9.384, 2.866, 5.468], [4.311, 3.405, 13.427], [9.859, 3.452, 11.547], [8.145, 7.823, 12.951], [5.701, 1.542, 8.126], [4.769, 2.292, 10.807], [3.287, 7.628, 9.401], [9.777, 0.232, 5.737], [2.596, 7.531, 10.833], [1.121, 2.605, 8.514], [1.048, 2.137, 14.317], [4.651, 5.591, 5.198], [5.046, 5.304, 8.352], [5.757, 1.38, 6.513], [10.06, 9.802, 9.686], [10.267, 6.33, 7.553], [10.098, 2.228, 14.983], [6.161, 8.542, 7.855], [0.676, 4.146, 8.358], [3.185, 9.625, 16.38], [8.3, 8.687, 6.186], [2.06, 7.514, 8.338], [2.782, 2.344, 6.122], [10.009, 6.1, 11.954], [6.246, 7.569, 5.412], [6.214, 5.723, 7.32], [9.296, 8.519, 10.423], [1.098, 9.86, 10.041], [9.054, 4.836, 11.373], [2.756, 3.814, 5.434], [6.211, 10.37, 6.038], [7.242, 2.221, 10.168], [10.495, 1.789, 7.673], [9.468, 9.701, 8.192], [2.093, 6.323, 6.029], [4.251, 1.66, 5.9], [4.208, 9.024, 9.469], [1.253, 2.246, 10.081], [1.773, 3.58, 14.499], [6.706, 8.83, 6.358], [8.045, 3.649, 6.054], [1.872, 0.039, 16.361], [7.015, 8.807, 16.34], [3.29, 5.213, 6.016], [0.565, 8.384, 12.699], [1.0, 1.839, 12.703], [4.47, 6.506, 9.265], [4.555, 2.014, 12.419], [5.615, 4.049, 9.169], [6.684, 10.26, 9.839], [7.744, 4.778, 12.301], [1.117, 7.121, 7.067], [7.777, 0.747, 10.566], [1.428, 1.684, 5.473], [7.371, 4.934, 5.226], [9.78, 4.975, 8.319], [0.919, 2.985, 11.497], [6.162, 5.963, 5.715], [6.855, 2.518, 6.077], [9.676, 9.382, 6.621], [8.59, 4.231, 7.494], [10.389, 1.69, 6.041], [5.866, 8.929, 9.421], [3.717, 4.89, 7.546], [0.492, 8.458, 6.376], [6.882, 0.346, 13.408], [9.072, 5.203, 9.775], [5.773, 2.484, 9.514], [3.294, 4.089, 14.576], [3.568, 9.08, 23.802], [3.391, 4.406, 18.124], [0.025, 2.818, 19.958], [3.502, 5.454, 20.085], [1.819, 2.679, 23.372], [1.819, 7.928, 23.37], [8.76, 1.707, 19.562], [7.07, 6.639, 23.739], [1.751, 5.653, 18.115], [3.568, 5.264, 22.272], [5.319, 7.927, 23.371], [1.964, 1.066, 15.104], [9.143, 2.95, 17.81], [5.328, 7.983, 17.994], [7.108, 5.52, 20.12], [0.072, 0.014, 22.271], [3.87, 4.08, 16.07], [7.165, 0.281, 20.132], [0.066, 3.829, 23.796], [5.318, 9.394, 21.982], [1.857, 1.754, 19.596], [7.078, 9.407, 18.322], [5.343, 6.677, 19.686], [0.094, 4.314, 18.555], [5.372, 1.507, 19.701], [7.009, 8.022, 19.827], [0.07, 6.64, 23.738], [3.57, 1.389, 23.744], [1.819, 4.143, 21.98], [8.606, 1.67, 16.097], [3.626, 9.439, 18.376], [8.821, 9.398, 21.978], [1.821, 1.417, 21.79], [8.822, 6.669, 21.784], [8.819, 2.677, 23.365], [0.07, 9.081, 23.796], [0.024, 9.43, 18.431], [7.066, 3.828, 23.791], [5.316, 1.415, 21.784], [7.07, 1.388, 23.735], [8.799, 6.905, 19.692], [1.842, 6.969, 19.709], [5.319, 6.666, 21.787], [0.054, 7.994, 20.003], [5.317, 2.678, 23.366], [8.818, 4.146, 21.977], [8.824, 1.418, 21.782], [0.068, 5.263, 22.27], [1.821, 6.665, 21.787], [7.069, 0.012, 22.27], [0.05, 0.325, 19.924], [3.569, 3.83, 23.798], [1.703, 3.145, 18.073], [7.068, 5.263, 22.27], [3.569, 0.012, 22.276], [0.102, 5.498, 20.182], [5.36, 0.164, 18.214], [4.416, 7.324, 15.738], [3.186, 5.638, 13.991], [0.343, 10.017, 16.474], [1.822, 9.392, 21.978], [8.82, 7.93, 23.367], [3.814, 2.77, 19.332], [3.569, 6.638, 23.742], [0.069, 1.388, 23.742], [5.316, 4.144, 21.976], [3.5, 0.286, 20.102], [7.069, 9.079, 23.795], [6.93, 2.706, 19.248], [6.78, 5.881, 15.898], [9.022, 5.608, 18.122], [1.787, 8.472, 18.312], [1.842, 4.267, 11.714], [7.678, 0.512, 14.775], [3.513, 0.844, 12.527], [3.677, 7.985, 19.86], [2.254, 9.714, 11.845], [8.528, 0.467, 17.886], [5.239, 5.292, 18.167], [6.626, 4.464, 14.111], [3.06, 8.173, 13.267], [8.871, 8.378, 18.211], [6.035, 7.404, 16.377], [2.052, 0.563, 17.98], [7.247, 4.413, 17.728], [9.592, 7.87, 11.995], [6.518, 8.037, 12.386], [7.872, 0.328, 12.128], [1.743, 6.318, 12.345], [7.35, 3.185, 15.75], [5.989, 1.694, 13.159], [5.956, 9.482, 13.223], [4.129, 7.174, 14.079], [6.297, 7.907, 10.662]]}, "structure_after_r2SCAN": {"cell_angstrom": [10.5, 10.5, 29.0], "elements": "O O O O O O O O O Si O O Si Si O Si Si Si O O O O O O O Si O O O O O Si O O O O O O O O O O Si Si Si O Si O O O Si O O O Si Si O O Si Si Si O Si O Si Si O O Si O Si Si O Hf O O Hf Hf Hf O O Hf Hf O O O O Hf O O O O Hf Hf Hf Hf Hf O O O O Hf Hf O O O Hf O Hf O O O Hf Hf O O Hf O O Hf O Hf O O O Hf Hf O O O O O O Hf O O O O O O O O O O O O O O Ho O O Ho O O Ge O Ho Ge Ge O Ho O O O Ge O", "tags": "0110111011010100010100100010011100100001110011011111110100010000010011112111221212211112112211111122211222221222112122222212122111112212221211111111111111111111111111", "positions_angstrom": [[2.528, 2.356, 7.74], [5.482, 6.652, 13.021], [9.32, 0.62, 10.169], [9.384, 2.866, 5.468], [4.216, 3.321, 13.09], [9.838, 3.353, 11.557], [8.036, 7.784, 12.888], [5.701, 1.542, 8.126], [4.792, 2.195, 10.69], [3.28, 7.619, 9.411], [9.777, 0.232, 5.737], [2.609, 7.512, 10.861], [1.121, 2.605, 8.514], [1.244, 1.847, 14.17], [4.651, 5.591, 5.198], [5.046, 5.304, 8.352], [5.757, 1.38, 6.513], [10.042, 9.747, 9.692], [10.267, 6.33, 7.553], [10.281, 1.744, 14.778], [6.161, 8.542, 7.855], [0.676, 4.146, 8.358], [3.699, 9.336, 15.961], [8.3, 8.687, 6.186], [2.06, 7.514, 8.338], [2.782, 2.344, 6.122], [9.92, 6.02, 11.984], [6.246, 7.569, 5.412], [6.214, 5.723, 7.32], [9.254, 8.454, 10.379], [1.078, 9.785, 10.047], [9.015, 4.733, 11.369], [2.756, 3.814, 5.434], [6.211, 10.37, 6.038], [7.285, 2.223, 10.124], [10.495, 1.789, 7.673], [9.468, 9.701, 8.192], [2.093, 6.323, 6.029], [4.251, 1.66, 5.9], [4.193, 9.013, 9.456], [1.267, 2.225, 10.055], [1.868, 3.306, 14.529], [6.706, 8.83, 6.358], [8.045, 3.649, 6.054], [2.281, -0.422, 15.93], [7.388, 8.396, 15.916], [3.29, 5.213, 6.016], [0.473, 8.324, 12.635], [1.13, 1.719, 12.553], [4.449, 6.49, 9.267], [4.534, 1.888, 12.258], [5.637, 4.059, 9.167], [6.668, 10.259, 9.82], [7.668, 4.613, 12.23], [1.117, 7.121, 7.067], [7.775, 0.733, 10.53], [1.428, 1.684, 5.473], [7.371, 4.934, 5.226], [9.78, 4.975, 8.319], [0.91, 2.946, 11.461], [6.162, 5.963, 5.715], [6.855, 2.518, 6.077], [9.676, 9.382, 6.621], [8.59, 4.231, 7.494], [10.389, 1.69, 6.041], [5.849, 8.931, 9.398], [3.717, 4.89, 7.546], [0.492, 8.458, 6.376], [6.785, 0.236, 13.318], [9.083, 5.152, 9.782], [5.818, 2.489, 9.468], [3.331, 3.949, 14.331], [4.018, 8.639, 23.362], [3.824, 3.998, 17.742], [0.475, 2.399, 19.536], [3.926, 5.022, 19.661], [2.269, 2.238, 22.931], [2.27, 7.487, 22.929], [9.211, 1.288, 19.172], [7.521, 6.198, 23.298], [2.19, 5.227, 17.682], [4.018, 4.823, 21.831], [5.769, 7.486, 22.93], [2.228, 0.725, 14.782], [9.512, 2.585, 17.461], [5.781, 7.618, 17.641], [7.574, 5.091, 19.657], [0.522, -0.427, 21.83], [4.247, 3.846, 15.65], [7.611, -0.148, 19.705], [0.517, 3.388, 23.355], [5.768, 8.953, 21.542], [2.278, 1.321, 19.16], [7.537, 8.984, 17.908], [5.787, 6.281, 19.277], [0.53, 3.897, 18.12], [5.82, 1.086, 19.267], [7.471, 7.598, 19.416], [0.52, 6.199, 23.298], [4.02, 0.948, 23.304], [2.27, 3.702, 21.54], [8.747, 1.348, 15.846], [4.087, 9.023, 17.973], [9.271, 8.957, 21.538], [2.271, 0.976, 21.35], [9.272, 6.228, 21.343], [9.269, 2.236, 22.924], [0.52, 8.64, 23.355], [0.52, 8.998, 17.984], [7.516, 3.387, 23.351], [5.766, 0.974, 21.344], [7.52, 0.947, 23.294], [9.271, 6.507, 19.254], [2.3, 6.536, 19.274], [5.769, 6.225, 21.346], [0.528, 7.583, 19.55], [5.767, 2.237, 22.925], [9.268, 3.705, 21.536], [9.275, 0.977, 21.342], [0.518, 4.822, 21.829], [2.272, 6.224, 21.346], [7.519, -0.429, 21.829], [0.48, -0.105, 19.507], [4.019, 3.39, 23.357], [2.144, 2.718, 17.657], [7.518, 4.822, 21.829], [4.019, -0.428, 21.835], [0.554, 5.075, 19.745], [5.82, -0.241, 17.785], [4.654, 6.864, 15.607], [3.072, 5.517, 13.904], [0.851, 9.347, 15.99], [2.272, 8.951, 21.538], [9.27, 7.489, 22.926], [4.256, 2.325, 18.887], [4.019, 6.197, 23.301], [0.519, 0.948, 23.301], [5.767, 3.704, 21.535], [3.932, -0.149, 19.647], [7.52, 8.638, 23.354], [7.359, 2.285, 18.836], [7.087, 5.508, 15.561], [9.497, 5.235, 17.682], [2.286, 8.014, 17.869], [1.767, 4.26, 11.727], [7.577, 0.267, 14.689], [3.57, 0.665, 12.346], [4.123, 7.564, 19.471], [2.189, 9.608, 11.851], [8.972, 0.063, 17.486], [5.654, 4.897, 17.787], [6.576, 4.044, 13.988], [2.892, 8.076, 13.388], [9.326, 7.986, 17.784], [6.364, 7.03, 15.983], [2.337, 0.094, 17.561], [7.672, 4.085, 17.442], [9.495, 7.79, 11.957], [6.422, 7.955, 12.281], [7.822, 0.322, 12.091], [1.645, 6.309, 12.333], [7.539, 2.891, 15.546], [5.929, 1.64, 13.141], [5.831, 9.424, 13.05], [4.058, 7.047, 14.026], [6.311, 7.853, 10.556]]}, "notes_on_the_results": {"known_limit": "Where our DFT code holds a lanthanide's 4f shell in the core, it uses pslibrary's PAW files with an added f projector. That projector was set by agreement with VASP, so a repeat in VASP isn't wholly independent. "}, "run_times": ["melt and quench of 2 cells with the learned potential PET-MAD, 64 runs (166 atoms): 2,345 to 5,804 s each on 4 vCPUs (AMD EPYC, Intel Xeon).", "r²SCAN relaxation in our DFT code, 127 runs (166 atoms): 104 to 1,293 s each on 16 vCPUs (AMD EPYC, Intel Xeon).", "HSE06 single point in our DFT code, 4 runs (166 atoms): 643 to 992 s each on 16 vCPUs (AMD EPYC)."]}